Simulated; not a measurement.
{"formula": "Tb3Fe5O12", "space_group": "Ia-3d", "property": "relaxed structure and ground state", "method": {"name": "PBE+D3", "program": "our DFT code", "in_general": "The crystal is relaxed with density functional theory in our DFT code, a plane-wave PAW code, using PBE+D3, with spin. That is PBE, a GGA functional, with the D3(BJ) correction for dispersion forces. DFT starts from a learned potential's guess (PET-MAD or PET-OMat) where that lies near the starting structure, and from the starting structure too where the guess goes far. A few collinear magnetic orders are tried wherever a moment survives, and the relaxation keeps the starting symmetry unless such an order lowers it. All this is at 0 K, for perfectly ordered crystals, without zero-point energy, spin–orbit coupling or a Hubbard U.", "caveats": ["Holding 4f in the core can leave false steps in formation energy against La and Lu, which keep it in the valence. We haven't measured them in PBE+D3. A frozen 4f shell overstates the lanthanides' contraction. In our r²SCAN tests against measured cells, insulators' volumes were typically 2% too large with Pr or Nd and 1 to 2% too small with Dy to Tm, against 0.5% too large with Y, La or Lu.", "Our PAW files hold the 4f electrons of Tb in the core, as those of a trivalent ion, so its 4f moments and levels are left out unless a method treats that shell by name."]}, "notes": ["Tb is calculated as trivalent, with its 4f electrons held in the core, so their moment and levels are left out. Its PAW file is pslibrary's, regenerated by Quantum ESPRESSO 7.5's atomic code with an added f projector that was set by agreement with VASP.", "Holding 4f in the core can leave false steps in formation energy against La and Lu, which keep it in the valence. We haven't measured them in PBE+D3. A frozen 4f shell overstates the lanthanides' contraction. In our r²SCAN tests against measured cells, insulators' volumes were typically 2% too large with Pr or Nd and 1 to 2% too small with Dy to Tm, against 0.5% too large with Y, La or Lu."], "caution": "Some of these results are doubtful; see the notes after them.", "values": {"volume_Å3_per_atom": 11.84, "density_g_per_cm3": 6.65, "formation_energy_eV_per_atom": -2.211, "band_gap_eV": 0.6, "least_direct_gap_eV": 0.73, "magnetic_order_without_4f_moments": "ferrimagnetic", "net_spin_moment_without_4f_moments_μB_per_formula_unit": 5.0, "largest_atomic_spin_moment_without_4f_moments_μB": 3.52}, "structure": {"cell": {"a": 12.375}, "sites": [["Tb", "24c", 0.125, 0, 0.25], ["Fe", "16a", 0, 0, 0], ["Fe", "24d", 0.375, 0, 0.25], ["O", "96h", 0.0279, 0.0566, 0.65]], "relaxed_in": "PBE+D3", "starting_structure": "a measured one from the Crystallography Open Database", "before_relaxation": {"space_group": "Ia-3d", "cell": {"a": 12.435}, "sites": [["Tb", "24c", 0.125, 0, 0.25], ["Fe", "16a", 0, 0, 0], ["Fe", "24d", 0.375, 0, 0.25], ["O", "96h", 0.0271, 0.0562, 0.6495]]}}, "measured": ["Measured at an unlisted temperature: a = 12.435 Å (Izvestiya Akademii Nauk SSSR, Neorganicheskie Materialy 9, 809, 1973; COD 1525935). The relaxed volume is 1.4% smaller. In the measured cell, the relaxed fractional coordinates put every atom within 0.02 Å of its measured place."], "notes_on_the_results": {"notes": ["Relaxed Tb₃Fe₅O₁₂: space group Ia-3d, 80 atoms in the primitive cell, 11.84 Å³ per atom, 6.65 g/cm³", "Neighbours: Tb has 8 O (4 at 2.37 and 4 at 2.44 Å). Fe1 has 6 O at 2.01 Å [FeO₆ octahedron, angles 84 to 96°]. Fe2 has 4 O at 1.86 Å [FeO₄ tetrahedron, angles 100 to 115°]. O has 2 Fe at 1.86 and 2.01 Å (126° apart) and 2 Tb at 2.37 and 2.44 Å. The shortest Tb–Fe distance is 3.09 Å, Fe–Fe 3.46 Å and Tb–Tb 3.79 Å.", "Formation energy: −2.211 eV per atom, from hcp Tb (space group P6_3/mmc), ferromagnetic bcc Fe (space group Im-3m) and O₂ molecules.", "Magnetism: ferrimagnetic, with a net moment of 5.00 μB per formula unit (μ₀M = 0.246 T). Spins are opposed in all of the Fe1–Fe2 pairs at 3.46 Å and in none of the Fe2–Fe2 pairs at 3.79 Å. The moments within atomic spheres, whose radii are about 0.4 of each atom's shortest bond and so grow with it, are Fe1 −3.52, Fe2 3.30, O 0.08 μB. Tb's 4f moment is left out, since its 4f electrons are held in the core.", "This is the lowest state found from 86 collinear starts. On one structure close to the final one, rougher runs with fewer k-points give the states these energies in meV per Fe, by the share of pairs that are opposed: this order (all of Fe1–Fe2 at 3.46 Å and none of Fe2–Fe2 at 3.79 Å), −361; 5/6 of Fe1–Fe2 at 3.46 Å and 1/4 of Fe2–Fe2 at 3.79 Å, −307; half of Fe1–Fe2 at 3.46 Å and none of Fe2–Fe2 at 3.79 Å, −177; parallel (1.5 to 3.3 μB on Fe), 0. With each relaxed and with the full k-points, this state lies 271 meV per Fe below parallel spins. The list leaves out further states, from −172 up. In the list, the states at −177 and 0 are metals.", "Parallel spins stay a metal, where this order has a gap. They may have missed a filling of the orbitals that would give them one too, so the difference between the two may not be a coupling of the spins, and isn't counted as one.", "Band gap (PBE+D3): 0.60 eV, from the top of the valence bands at Γ in the majority spin to the bottom of the conduction bands at Γ in the other. The least direct gap within one spin is 0.73 eV, at Γ."], "on_the_method": {"caveats": ["Parallel spins stay a metal, where this order has a gap. They may have missed a filling of the orbitals that would give them one too, so the difference between the two may not be a coupling of the spins, and isn't counted as one."]}}, "run_times": {"this_calculation": ["The learned potential PET-OMat, first guess at the structure, which DFT may not use (80 atoms): 15 s on 4 vCPUs (AMD EPYC).", "Our DFT code, PBE+D3 single point, 84 runs (spin-polarised): from 21 s (80 atoms, 3×3×3 k-mesh, light settings) to 60 min (160 atoms, 16 k-points, light settings) on 16 vCPUs, summing to 6.8 h.", "Our DFT code, PBE+D3 single point (80 atoms, 3×3×3 k-mesh, light settings): 73 s on 4 vCPUs (Intel Xeon).", "Our DFT code, PBE+D3 single point, 12 runs (80 atoms, spin-polarised, light settings): from 3.6 min to 45 min (both of those: 3×3×3 k-mesh) on 32 vCPUs, summing to 2.9 h.", "Our DFT code, PBE+D3 relaxation, 9 runs (80 atoms, spin-polarised): from 2.8 min (3×3×3 k-mesh, 6 steps) to 43 min (4×4×4 k-mesh, 13 steps) on 16 vCPUs, summing to 2.1 h.", "Our DFT code, PBE+D3 single point, with its SCF unconverged, 3 runs (spin-polarised, light settings): from 14 min (80 atoms, 3×3×3 k-mesh) to 2.3 h (160 atoms, 16 k-points) on 16 vCPUs, summing to 2.8 h.", "Our DFT code, PBE+D3 single point, out of memory (160 atoms, 16 k-points, spin-polarised, light settings): 4 s on 32 vCPUs (Intel Xeon).", "Our DFT code, PBE+D3 single point with band energies, 3 runs (80 atoms, 4×4×4 k-mesh, spin-polarised): from 3.0 min (bands at 2 k-points) to 5.8 min (bands at 22 k-points) on 16 vCPUs (Intel Xeon), summing to 12 min.", "s-dftd3, D3 dispersion energies at several volumes (80 atoms): 2 s on 4 vCPUs (AMD EPYC).", "Together these used 285 vCPU-hours."]}}